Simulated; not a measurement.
{"formula": "Sc4Pd2Zn", "space_group": "R-3m", "property": "electric field gradients and quadrupole couplings", "method": {"name": "r²SCAN", "program": "our DFT code", "known_error": "In our tests on 74 crystals, 83 quadrupole couplings of various elements lay typically 10% from the measured ones, and within 25% four times in five, though small ones can be far off."}, "notes": ["The gradients are for atoms at rest. Vzz is the tensor's principal value of largest size. A coupling is the size of eQVzz/h, for the isotope's tabulated quadrupole moment Q (Stone, IAEA, INDC(NDS)-0833, 2021). A site's number counts its element's sites in the structure's order.", "The gradient at Pd is what is left of large parts that cancel. In our repeats of gradients over 0.3 × 10²¹ V/m² that passed our other checks, our DFT code's and VASP's sizes differed by over a quarter at 3 of 36 sites of Pd and 12 of 55 of Pt."], "caution": "Some of these results are doubtful; see the notes after them.", "values": {"sites": {"Sc1": {"Vzz_1e21_V_per_m2": -2.87, "asymmetry": 0.0, "Vzz_axis": "along c (along its bonds to Pd and Zn)", "isotope": "45Sc", "quadrupole_coupling_size_MHz": 15.2, "highest_NQR_line_MHz": 3.27}, "Sc2": {"Vzz_1e21_V_per_m2": 2.58, "asymmetry": 0.0, "Vzz_axis": "along c (towards a neighbouring Pd)", "isotope": "45Sc", "quadrupole_coupling_size_MHz": 13.8, "highest_NQR_line_MHz": 2.95}, "Pd": {"Vzz_1e21_V_per_m2": 1.0, "asymmetry": 0.0, "isotope": "105Pd", "quadrupole_coupling_size_MHz": 16.0, "highest_NQR_line_MHz": 4.81}, "Zn": {"Vzz_1e21_V_per_m2": -0.2, "asymmetry": 0.0, "isotope": "67Zn", "quadrupole_coupling_size_MHz": 0.602, "highest_NQR_line_MHz": 0.181}}}, "structure": {"cell": {"a": 4.644, "c": 22.355}, "sites": [["Sc", "6c", 0, 0, 0.1282], ["Sc", "6c", 0, 0, 0.3799], ["Pd", "6c", 0, 0, 0.2528], ["Zn", "3a", 0, 0, 0]], "relaxed_in": "r²SCAN", "starting_structure": "a calculated one from the Alexandria database"}, "ground_state": {"method": "r²SCAN", "program": "our DFT code", "energy_above_hull_meV_per_atom": 83, "magnetic_order": "none"}, "notes_on_the_results": {"notes": ["At Pd and Zn, a coarser mesh of k-points may change the gradient by up to a quarter, or by 0.04 × 10²¹ V/m² where it is small."]}, "run_times": {"this_property": ["Our DFT code, r²SCAN single point with electric field gradients (7 atoms, 2,916 k-points): 10 s on 16 vCPUs (AMD EPYC).", "Our DFT code, r²SCAN single point with electric field gradients (7 atoms, 1,372 k-points): 18 s on 4 vCPUs (AMD EPYC).", "Together these used 3.9 vCPU-minutes."]}}